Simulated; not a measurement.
{"formula": "Mg7TiH16", "space_group": "Fm-3m", "property": "altermagnetism and spin splitting", "method": {"name": "r²SCAN", "program": "dft", "known_error": "Its classing of a given order agreed with a second analysis for all 137 antiferromagnets in our tests, so it is as sure as the calculated order and structure."}, "notes": ["These values belong to the calculated collinear order, which may well not be the real one, and another order would have others.", "The remaining notes are on the crystal's structure and ground state.", "r²SCAN can give a metal moments that are too large, or that the real one lacks, and can choose the wrong order."], "values": {"is_altermagnet": false, "largest_spin_moment_within_a_sphere_μB": 0.82}, "structure": {"cell": {"a": 9.353}, "sites": [["Mg", "4a", 0, 0, 0], ["Mg", "24d", 0, 0.25, 0.25], ["Ti", "4b", 0.5, 0.5, 0.5], ["H", "32f", 0.1267, 0.1267, 0.1267], ["H", "32f", 0.3793, 0.3793, 0.3793]], "relaxed_in": "r²SCAN", "starting_structure": "a calculated one from the Materials Project"}, "ground_state": {"method": "r²SCAN", "program": "dft", "energy_above_hull_meV_per_atom": 82, "magnetic_order": "antiferromagnetic"}, "notes_on_the_results": {"notes": ["In the calculated order, spins are opposed in 2/3 of the Ti–Ti pairs at 6.61 Å and in none at 9.35 Å. The real crystal's pattern can be another.", "It isn't an altermagnet, since a translation takes one spin's atoms to the other's, which makes the two spins' bands the same at every k-point. None of the orders that were searched is one."]}}